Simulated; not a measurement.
{"material": "amorphous SrZrO₃ on GaN", "family": "amorphous insulators on GaN and silicon carbide", "design": {"channel": "GaN", "host": "Sr", "guest": "Zr", "share": 0.5, "nitrogen": 0}, "what": "one cell of amorphous SrZrO₃", "formula": "Sr20Zr20O60", "method": "Quenched from the melt with the learned potential PET-MAD, which also gave the vibrations, and relaxed with its cell in r²SCAN (our DFT code). The gap with vibrations is from one snapshot, so its difference from the gap at rest is noisy. A gap is at Γ. It passes over one filled level for every 20 anions, and up to as many empty ones that are spread over fewer than ten atoms. The optical permittivity is from r²SCAN in VASP.", "check_against_measurements": {"summary": "Barriers for holes were compared with 18 photoemission values from three groups, mostly of simple oxides on GaN. A change of insulator within one group's values was 0.63 eV off, against 1.03 eV for predicting no change, but among the metal oxides alone it was hardly better than predicting no change. Barriers for electrons failed the same check (1.6 eV off, no better than no change), and oxynitrides, the interface's own dipole and the other properties are unchecked.", "properties": {"barrier for holes": {"bar": "missed, with an error in a change of 0.63 eV, where 0.5 was allowed and predicting no change gives 1.03", "least_change_taken_as_resolved": "0.65 eV"}}, "failed": {"barrier for electrons": "an error in a change of 1.63 eV, against a bar of 0.50 and 1.60 for predicting no change"}}, "known_limit": "Against 12 measured cases on GaN and SiC, ten of this method's conduction edges were within about 0.8 eV, as often high as low. MgO's was about 3 eV too low, and that of an oxide of Al and Ti 1.5 eV too high. So a change in the barrier for electrons between insulators was no better than predicting none.", "caveats": ["By our own rule, a cell is partly crystallised if its cations' strongest Bragg peak is over half a perfect crystal's. Glassy ones have 0.15 to 0.4 of it, and some lie between.", "The hybrid's gaps of these glasses can miss those of real films by about 2 eV either way. Silica's is 9.9 eV against a measured 8.9 (Afanas'ev and Stesmans, 2000), and MgO's barriers on GaN are 2.3 eV for holes and 0.1 for electrons, against a measured 1.2 and 2.8 (Supardan and colleagues, 2019)."], "quench_ps": 13.8, "partly_crystallised": false, "density_g_cm3": 4.672, "optical_permittivity_zz": 3.658, "gap_ev": {"r2scan": 4.056, "hse06": 5.037, "dielectric_dependent_pbe0": 5.984, "dielectric_dependent_pbe0_with_vibrations": 5.775}, "cations": {"Sr": {"anions_around": 6.25, "median_bond_angstrom": 2.558}, "Zr": {"anions_around": 5.8, "median_bond_angstrom": 2.11}}, "largest_force_left_ev_angstrom": 0.024, "structure_from_learned_potential": {"lattice_angstrom": [[11.823, 0.0, 0.0], [0.0, 11.823, 0.0], [0.0, 0.0, 11.823]], "sites_fractional": [["Sr", 0.9816, 0.2051, 0.716], ["O", 0.0266, 0.9105, 0.0189], ["O", 0.3904, 0.6727, 0.8959], ["Zr", 0.6026, 0.9109, 0.3599], ["Sr", 0.7157, 0.9379, 0.831], ["Zr", 0.7779, 0.444, 0.6582], ["Zr", 0.9093, 0.9899, 0.1131], ["Sr", 0.2158, 0.835, 0.6363], ["O", 0.6097, 0.4572, 0.6062], ["O", 0.9296, 0.1518, 0.1052], ["O", 0.6236, 0.2411, 0.1022], ["Sr", 0.3596, 0.4213, 0.1769], ["O", 0.3556, 0.1653, 0.5865], ["Zr", 0.4404, 0.8274, 0.8952], ["O", 0.6847, 0.7646, 0.4083], ["Zr", 0.6253, 0.2296, 0.2791], ["Sr", 0.0866, 0.2507, 0.1728], ["O", 0.4768, 0.3093, 0.7434], ["Sr", 0.1536, 0.5327, 0.7198], ["Zr", 0.19, 0.3056, 0.9308], ["O", 0.3133, 0.9068, 0.8108], ["O", 0.735, 0.5993, 0.74], ["Zr", 0.307, 0.2886, 0.6924], ["O", 0.9839, 0.6353, 0.3489], ["Zr", 0.8553, 0.3145, 0.4049], ["Sr", 0.2179, 0.6003, 0.979], ["O", 0.2815, 0.4266, 0.8405], ["O", 0.8545, 0.8108, 0.1443], ["Zr", 0.8772, 0.6943, 0.7573], ["Sr", 0.6178, 0.7525, 0.6038], ["Sr", 0.4552, 0.0478, 0.729], ["O", 0.6639, 0.5919, 0.1692], ["Zr", 0.9433, 0.9214, 0.6247], ["O", 0.8433, 0.4797, 0.4885], ["Sr", 0.9257, 0.462, 0.9116], ["Sr", 0.8981, 0.5076, 0.1908], ["O", 0.7459, 0.2902, 0.5533], ["Sr", 0.7857, 0.2077, 0.9752], ["O", 0.5179, 0.4372, 0.9932], ["O", 0.5279, 0.2346, 0.422], ["Sr", 0.6368, 0.5392, 0.3769], ["O", 0.7511, 0.0046, 0.0416], ["O", 0.8733, 0.9827, 0.4777], ["O", 0.6218, 0.8401, 0.1954], ["O", 0.5669, 0.0593, 0.2449], ["Zr", 0.1585, 0.6086, 0.2731], ["Zr", 0.0309, 0.0606, 0.4065], ["O", 0.8491, 0.795, 0.8916], ["O", 0.9928, 0.7384, 0.6061], ["O", 0.5475, 0.0502, 0.9273], ["O", 0.1255, 0.5253, 0.5201], ["O", 0.7487, 0.372, 0.284], ["Zr", 0.3205, 0.566, 0.4853], ["O", 0.4433, 0.8978, 0.3862], ["O", 0.0643, 0.6545, 0.125], ["Zr", 0.748, 0.1022, 0.5454], ["Sr", 0.4088, 0.7503, 0.2456], ["O", 0.0906, 0.9468, 0.5096], ["O", 0.9751, 0.9781, 0.2699], ["O", 0.7622, 0.1648, 0.3693], ["O", 0.3035, 0.6484, 0.6299], ["O", 0.0575, 0.2066, 0.9047], ["O", 0.2347, 0.4667, 0.3317], ["O", 0.8031, 0.821, 0.6704], ["O", 0.9673, 0.2009, 0.4934], ["O", 0.1672, 0.1471, 0.3478], ["Zr", 0.639, 0.4248, 0.1049], ["O", 0.4594, 0.6149, 0.413], ["Sr", 0.1505, 0.3268, 0.4605], ["Sr", 0.3711, 0.0946, 0.3969], ["O", 0.8396, 0.0552, 0.6859], ["Sr", 0.4637, 0.2384, 0.9514], ["O", 0.141, 0.3246, 0.6758], ["Sr", 0.4784, 0.5134, 0.8005], ["O", 0.0335, 0.6579, 0.8673], ["O", 0.2922, 0.1839, 0.8334], ["O", 0.3504, 0.4085, 0.5633], ["Zr", 0.5517, 0.2931, 0.5853], ["O", 0.2889, 0.6121, 0.1615], ["O", 0.6372, 0.9803, 0.5097], ["Zr", 0.7138, 0.7319, 0.0817], ["O", 0.2787, 0.2618, 0.0681], ["O", 0.5388, 0.8565, 0.7545], ["O", 0.099, 0.4223, 0.0202], ["O", 0.4229, 0.8956, 0.0624], ["Zr", 0.9795, 0.59, 0.5131], ["O", 0.2378, 0.7011, 0.3806], ["O", 0.9372, 0.5329, 0.6855], ["Sr", 0.8797, 0.8135, 0.3491], ["O", 0.6148, 0.1504, 0.6501], ["O", 0.8434, 0.6232, 0.0251], ["Sr", 0.1632, 0.0161, 0.8974], ["O", 0.8247, 0.3393, 0.7792], ["O", 0.9914, 0.3646, 0.3166], ["O", 0.794, 0.3954, 0.0447], ["Zr", 0.575, 0.9755, 0.0811], ["O", 0.54, 0.3876, 0.2479], ["O", 0.0587, 0.9605, 0.7356], ["Zr", 0.9709, 0.7432, 0.0109], ["O", 0.6136, 0.8139, 0.9742]]}, "structure_after_r2scan": {"lattice_angstrom": [[11.871, -0.084, -0.126], [-0.084, 11.48, -0.32], [-0.126, -0.32, 11.842]], "sites_fractional": [["Sr", 0.9824, 0.2044, 0.7266], ["O", 0.0377, 0.9039, 0.0035], ["O", 0.3997, 0.7008, 0.9444], ["Zr", 0.6136, 0.9034, 0.3569], ["Sr", 0.7215, 0.924, 0.829], ["Zr", 0.774, 0.4464, 0.6546], ["Zr", 0.9266, 0.0174, 0.0739], ["Sr", 0.2083, 0.8653, 0.6079], ["O", 0.5977, 0.4629, 0.6547], ["O", 0.0261, 0.1424, 0.0129], ["O", 0.6021, 0.197, 0.1002], ["Sr", 0.3399, 0.4196, 0.1858], ["O", 0.3193, 0.0793, 0.5859], ["Zr", 0.4496, 0.8526, 0.8881], ["O", 0.6986, 0.7572, 0.3986], ["Zr", 0.605, 0.2292, 0.2799], ["Sr", 0.108, 0.2133, 0.1916], ["O", 0.4427, 0.2767, 0.7397], ["Sr", 0.145, 0.4972, 0.7444], ["Zr", 0.1705, 0.3185, 0.9622], ["O", 0.3217, 0.9154, 0.7985], ["O", 0.752, 0.5972, 0.7604], ["Zr", 0.2874, 0.2264, 0.6781], ["O", 0.0106, 0.6313, 0.3607], ["Zr", 0.8393, 0.3222, 0.3995], ["Sr", 0.2242, 0.6207, 0.0045], ["O", 0.2791, 0.4389, 0.9122], ["O", 0.8708, 0.8445, 0.1342], ["Zr", 0.8944, 0.694, 0.7675], ["Sr", 0.6203, 0.7031, 0.6105], ["Sr", 0.4904, 0.0201, 0.6829], ["O", 0.6342, 0.6067, 0.1308], ["Zr", 0.9258, 0.9224, 0.6108], ["O", 0.8429, 0.4919, 0.4881], ["Sr", 0.8944, 0.4674, 0.9123], ["Sr", 0.9465, 0.4816, 0.1942], ["O", 0.7184, 0.3122, 0.534], ["Sr", 0.698, 0.2218, 0.8916], ["O", 0.5527, 0.3891, 0.9607], ["O", 0.5085, 0.2387, 0.4216], ["Sr", 0.6305, 0.5577, 0.3487], ["O", 0.7699, 0.0377, 0.0125], ["O", 0.8442, 0.9795, 0.4643], ["O", 0.6568, 0.869, 0.1851], ["O", 0.5545, 0.0577, 0.2568], ["Zr", 0.1892, 0.6406, 0.3076], ["Zr", 0.0061, 0.0741, 0.4056], ["O", 0.8377, 0.773, 0.9161], ["O", 0.0054, 0.7458, 0.6234], ["O", 0.5572, 0.046, 0.8975], ["O", 0.132, 0.522, 0.5462], ["O", 0.7428, 0.3826, 0.2731], ["Zr", 0.3318, 0.554, 0.5229], ["O", 0.4591, 0.8603, 0.3457], ["O", 0.0893, 0.6932, 0.1573], ["Zr", 0.7378, 0.1195, 0.5433], ["Sr", 0.4603, 0.757, 0.1507], ["O", 0.0492, 0.925, 0.4736], ["O", 0.9663, 0.0509, 0.2403], ["O", 0.7458, 0.1702, 0.3623], ["O", 0.3245, 0.5993, 0.6826], ["O", 0.0467, 0.3572, 0.8595], ["O", 0.2438, 0.4855, 0.3528], ["O", 0.8085, 0.8108, 0.6757], ["O", 0.9288, 0.1996, 0.5083], ["O", 0.1614, 0.1321, 0.3728], ["Zr", 0.6434, 0.4227, 0.0975], ["O", 0.4855, 0.5871, 0.4803], ["Sr", 0.1529, 0.3323, 0.4546], ["Sr", 0.3739, 0.0631, 0.3843], ["O", 0.8221, 0.0556, 0.6813], ["Sr", 0.4276, 0.2107, 0.9499], ["O", 0.1417, 0.295, 0.6454], ["Sr", 0.4571, 0.5124, 0.823], ["O", 0.0336, 0.6522, 0.8876], ["O", 0.2401, 0.1905, 0.8379], ["O", 0.353, 0.3665, 0.5603], ["Zr", 0.5302, 0.3117, 0.5887], ["O", 0.3091, 0.6296, 0.1896], ["O", 0.6104, 0.0001, 0.5058], ["Zr", 0.7304, 0.747, 0.0681], ["O", 0.2758, 0.2386, 0.0826], ["O", 0.5451, 0.8312, 0.7467], ["O", 0.1161, 0.4181, 0.0986], ["O", 0.4379, 0.9432, 0.0525], ["Zr", 0.9916, 0.5941, 0.5252], ["O", 0.2526, 0.7094, 0.4511], ["O", 0.9404, 0.5324, 0.6872], ["Sr", 0.8949, 0.8109, 0.3306], ["O", 0.6181, 0.1776, 0.658], ["O", 0.8601, 0.62, 0.0733], ["Sr", 0.1631, 0.0063, 0.8898], ["O", 0.8129, 0.3341, 0.7635], ["O", 0.9868, 0.3293, 0.3235], ["O", 0.7862, 0.3677, 0.0375], ["Zr", 0.5957, 0.0112, 0.0789], ["O", 0.5319, 0.3882, 0.2272], ["O", 0.0497, 0.9878, 0.7111], ["Zr", 0.9835, 0.7418, 0.036], ["O", 0.6161, 0.8264, 0.9756]]}, "run_times": ["r²SCAN and HSE06 on the channel's crystal in our DFT code (4 atoms): 11 s on 16 vCPUs (Intel Xeon).", "melt, quench and vibrations of the glass with PET-MAD, 6 runs (100 atoms): 1,918 to 2,003 s each on 4 vCPUs (AMD EPYC).", "r²SCAN relaxation of the glass in our DFT code, 6 runs (100 atoms): 253 to 902 s each on 16 vCPUs (AMD EPYC, Intel Xeon).", "levels of the glass in our DFT code, once with HSE06 and twice with dielectric-dependent PBE0, 6 runs (100 atoms): 263 to 706 s each on 16 vCPUs (AMD EPYC, Intel Xeon).", "melt and quench of the insulator on the channel with PET-MAD, 10 runs (282 atoms): 787 to 1,663 s each on 16 vCPUs (AMD EPYC, Intel Xeon).", "r²SCAN relaxation of the stack in our DFT code, 10 runs (372 atoms): 418 to 1,068 s each on 16 vCPUs (AMD EPYC, Intel Xeon)."]}